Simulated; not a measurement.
{"formula": "Zr11VO24", "space_group": "Pmm2", "property": "relaxed structure and formation energy", "method": {"name": "r²SCAN+U (U = 1 eV on V)", "program": "dft", "known_error": "On oxides and halides with a U in our tests, it missed measured formation enthalpies by 0.03 eV per atom and volumes by 1% on average. Its competing phases and elements may have used any of our builds. Put on one zero, their energies agreed within 0.13 meV per atom in nine of ten, but about one magnetic run in fifty ended in another state."}, "notes": ["A learned potential took the relaxation's first steps, and DFT finished it. No distortion of lower symmetry was looked for, except any that an order of spins or orbitals brings, so the crystal may be unstable against one.", "The hull is built from a list of measured and predicted phases of these elements, in the same method. Most of those were relaxed by a learned potential and then loosely by DFT, which in a few left the potential's cell as it was.", "The energies of the metals with a U, and of O₂, F₂ and Cl₂, each have a shift that is fitted to measured formation enthalpies.", "A label such as Zr1 counts that element's sites, in the structure's order.", "The formation energy is relative to ω-Zr (not its usual form), V's fitted energy and O₂'s fitted energy.", "In our tests on six oxides and oxyhalides of Ti or V with one d electron, the gap in r²SCAN with a U was 0.1 to 0.7 eV too narrow in three, but about 0.8 too wide in the three whose measured gaps are only 0.1 to 0.2 eV.", "r²SCAN+U can choose the wrong magnetic order, or give one to a crystal that really has none.", "A U can give moments to a compound with one d electron that really has none, as it does the metal SrVO₃, and VO₂, whose ions really pair."], "caution": "Some of these results are doubtful; see the notes after them.", "values": {"formation_energy_eV_per_atom": -3.685, "energy_above_hull_meV_per_atom": 41, "band_gap_eV": 1.41, "density_g_per_cm3": 5.92, "volume_Å3_per_atom": 11.21, "magnetic_order": "ferromagnetic", "kind_of_order_is_decided_in_this_method": false, "net_moment_μB_per_formula_unit": 1.0, "dimensions_of_bonding": 3, "is_polar": true, "nearest_neighbours_Å": {"V–O": 1.82, "Zr–O": 2.02}, "neighbours": {"Zr1 and Zr4": "8 O at 2.09 to 2.47 Å", "Zr2 and Zr3": "8 O (4 at 2.03 to 2.10 and 4 at 2.38 to 2.51 Å)", "Zr5": "8 O at 2.02 to 2.50 Å", "V": "6 O (2 at 1.82, 2 at 1.90 and 2 at 2.37 Å) [2 more O at 2.83 Å]", "O1, O2, O3 and O4": "4 Zr (2 at 2.05 to 2.10 and 2 at 2.39 to 2.47 Å, the nearest two 118 to 126° apart)", "O5": "3 Zr (2 at 2.02 and 1 at 2.20 Å)", "O6 and O9": "1 V at 1.82 to 1.90 Å and 3 Zr (1 at 2.16 to 2.19 and 2 at 2.48 to 2.50 Å)", "O7": "4 Zr (2 at 2.10, 1 at 2.35 and 1 at 2.38 Å, the nearest two 117° apart)", "O8, O11 and O12": "4 Zr at 2.03 to 2.51 Å", "O10": "3 Zr (2 at 2.06 and 1 at 2.31 Å) and 1 V at 2.37 Å"}, "shortest_distances_of_other_pairs_Å": {"Zr–V": 3.48, "Zr–Zr": 3.53}, "lowest_mixture_of_other_formulas": [{"formula": "ZrO2", "space_group": "P2_1/c", "share_of_atoms": 0.917, "formation_energy_eV_per_atom": -3.841, "structure_is_from": "the Materials Project"}, {"formula": "VO2", "space_group": "P2_1/c", "share_of_atoms": 0.083, "formation_energy_eV_per_atom": -2.465, "structure_is_from": "our own calculations"}], "energy_above_that_mixture_meV_per_atom": 41}, "structure": {"cell": {"a": 7.225, "b": 10.686, "c": 5.226}, "sites": [["Zr", "1a", 0, 0, 0], ["Zr", "2f", 0.2555, 0.5, 0.4642], ["Zr", "2g", 0, 0.3344, 0.9618], ["Zr", "2h", 0.5, 0.3257, 0.9707], ["Zr", "4i", 0.2472, 0.1671, 0.4772], ["V", "1c", 0.5, 0, 0.9427], ["O", "1b", 0, 0.5, 0.1656], ["O", "1b", 0, 0.5, 0.6552], ["O", "1d", 0.5, 0.5, 0.1536], ["O", "1d", 0.5, 0.5, 0.6616], ["O", "2e", 0.2094, 0, 0.3048], ["O", "2e", 0.2686, 0, 0.8044], ["O", "2g", 0, 0.1573, 0.6864], ["O", "2g", 0, 0.1771, 0.1804], ["O", "2h", 0.5, 0.1447, 0.1534], ["O", "2h", 0.5, 0.1729, 0.6595], ["O", "4i", 0.2469, 0.333, 0.7689], ["O", "4i", 0.267, 0.3306, 0.2686]], "relaxed_in": "r²SCAN+U (U = 1 eV on V)", "before_relaxation": {"source": "a calculated one from the Alexandria database", "space_group": "Pmm2", "cell": {"a": 7.323, "b": 10.797, "c": 5.307}, "sites": [["Zr", "1a", 0, 0, 0], ["Zr", "2f", 0.2563, 0.5, 0.4639], ["Zr", "2g", 0, 0.3345, 0.9594], ["Zr", "2h", 0.5, 0.3248, 0.9727], ["Zr", "4i", 0.2468, 0.1671, 0.4777], ["V", "1c", 0.5, 0, 0.936], ["O", "1b", 0, 0.5, 0.1621], ["O", "1b", 0, 0.5, 0.6515], ["O", "1d", 0.5, 0.5, 0.1519], ["O", "1d", 0.5, 0.5, 0.6598], ["O", "2e", 0.2083, 0, 0.3063], ["O", "2e", 0.264, 0, 0.8053], ["O", "2g", 0, 0.1596, 0.6835], ["O", "2g", 0, 0.1773, 0.1779], ["O", "2h", 0.5, 0.1449, 0.1523], ["O", "2h", 0.5, 0.1686, 0.6604], ["O", "4i", 0.2483, 0.3326, 0.7709], ["O", "4i", 0.2681, 0.3306, 0.2709]]}}, "notes_on_the_results": {"notes": ["The lowest orders that were compared lie within 1 meV per magnetic atom of each other, so in this method the crystal would order only below about 10 K, if at all, unless other pairs of spins couple more strongly.", "Through its 8 O, each Zr shares edges with 10 to 12 Zr and 0 to 1 V, and corners with 0 to 2 V. Through its 6 O, V shares edges with 6 Zr, and corners with 6 Zr.", "Another structure of this formula, one from the Materials Project in space group P1, lies 20 meV per atom below the crystal. That structure has a formation energy of −3.705 eV per atom and 11.7 Å³ per atom, and is listed with 36 atoms in its primitive cell. On its own mesh of k-points, that structure's gap is 1.7 eV in r²SCAN+U (a full calculation may find another magnetic order, and a gap that differs by about 1 eV).", "The magnetic order is undecided, since the lowest states are too close to rank with confidence.", "The gap depends on the order: in r²SCAN+U and on the same k-points, another state, with opposed spins and no net moment, has a gap that is 0.10 eV wider.", "Occupations of the d shells' natural orbitals, out of 1 for each spin, with U = 1 eV on V: V, majority 0.99, 0.35, 0.26, 0.25, 0.23 and minority 0.30, 0.25, 0.22, 0.18, 0.11.", "The electrons with a U may settle in several states, and this is the lowest that a search found in this cell.", "Whether the band gap is direct is left open, since the calculated cell is nearly 6 copies of a smaller one, whose bands it folds together."]}, "run_times": {"relaxation_and_ground_state": ["The learned potential PET-OMat, first guess at the structure, which DFT may not use (36 atoms): 14 s on 4 vCPUs (AMD EPYC).", "r²SCAN+U single point, 14 runs (spin-polarised): from 20 s (36 atoms, 36 k-points, light settings) to 2.5 min (72 atoms, 60 k-points) on 16 vCPUs (AMD EPYC), summing to 11 min.", "r²SCAN+U single point, 3 runs (36 atoms, light settings): from 31 s (36 k-points) to 50 s (18 k-points, spin-polarised) on 4 vCPUs (AMD EPYC), summing to 2.1 min.", "r²SCAN+U search for the lowest filling of the orbitals, 2 runs (36 atoms, 8 k-points, spin-polarised, light settings): 35 to 56 s each on 4 vCPUs (AMD EPYC).", "r²SCAN+U relaxation (36 atoms, 36 k-points, spin-polarised, 7 steps): 71 s on 16 vCPUs (AMD EPYC).", "r²SCAN+U single point with band energies, 2 runs (36 atoms, 120 k-points, spin-polarised): 73 s (bands at 21 k-points) and 91 s (bands at 54 k-points) on 16 vCPUs (AMD EPYC).", "Together these used 4.4 vCPU-hours."]}}